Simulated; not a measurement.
{"formula": "TiCoRhAl", "space_group": "F-43m", "property": "orbital make-up of the electronic states", "method": {"name": "r²SCAN, with Löwdin's projections of the states", "program": "our DFT code", "known_error": "In our tests on 61 crystals, our DFT code and VASP agreed within 0.05 eV on a centre and 1 point on a share nine times in ten, but another choice of orbitals often changes a share by 10 to 60% of itself, and typically moves a centre by 0.1 eV, or by 0.3 for an early metal's d and 0.7 for a metal's p."}, "notes": ["Our DFT code projects the states on free atoms' orbitals, made orthogonal by Löwdin's method, and our own script averages over energy, so counts and shares are approximate.", "A shell's centre is the mean energy of the middle 80% of its filled states, over all its element's atoms, and its marks are the means around their 10% and 90% points. Its count includes its share of the bonds, so a formally empty shell has one too.", "Energies are from the Fermi level, and states are counted down to −12 eV, or −17 for Ti 3d and Al 3p. A shell may have gaps between its marks, so its centre is a mean and needn't be a level. Weight in a distant band can pull a mark far out, and the centre too.", "Densities of states are of both spins, and are converged to about 5%, except beside narrow peaks and in dips. Those at the Fermi level are averaged over about 0.1 eV, so beside a steep edge they take in its tail.", "The rest of the states lies in shells that aren't named, such as most elements' outer s, or in no orbital, as between the atoms. Most metals' empty p shells aren't projected on, so their neighbours' counts and shares take in part of that weight.", "The remaining notes are on the crystal's structure and ground state.", "r²SCAN can give a metal moments that are too large, or that the real one lacks, and can choose the wrong order."], "structure": {"cell": {"a": 5.971}, "sites": [["Ti", "4a", 0, 0, 0], ["Co", "4c", 0.25, 0.25, 0.25], ["Rh", "4d", 0.75, 0.75, 0.75], ["Al", "4b", 0.5, 0.5, 0.5]], "relaxed_in": "r²SCAN", "starting_structure": "a calculated one from the Open Quantum Materials Database"}, "values": {"filled_shells": {"Ti 3d": {"electrons_per_atom": 2.8, "centre_eV": -2.65, "lower_mark_eV": -5.2, "upper_mark_eV": -0.8}, "Co 3d": {"electrons_per_atom": 7.9, "centre_eV": -2.32, "lower_mark_eV": -4.1, "upper_mark_eV": -1.2}, "Rh 4d": {"electrons_per_atom": 8.4, "centre_eV": -3.52, "lower_mark_eV": -5.1, "upper_mark_eV": -1.8}, "Al 3p": {"electrons_per_atom": 2.5, "centre_eV": -3.58, "lower_mark_eV": -6.0, "upper_mark_eV": -1.0}}, "states_at_the_fermi_level_per_eV_per_atom": 0.32, "mean_states_per_eV_per_atom_in_ranges_from_the_fermi_level": {"−1.5 to 0 eV": 0.63, "−0.3 to 0 eV": 0.28, "0 to 0.3 eV": 0.35, "0 to 1.5 eV": 0.73}, "shares_at_the_fermi_level_percent": {"Ti 3d": 34, "Rh 4d": 21, "Co 3d": 19, "Al 3p": 16, "the rest": 10}, "states_at_the_fermi_level_per_eV_per_atom_of_its_element": {"Ti 3d": 0.43, "Co 3d": 0.25, "Rh 4d": 0.27, "Al 3p": 0.21}}, "ground_state": {"method": "r²SCAN", "program": "our DFT code", "energy_above_hull_meV_per_atom": 0, "magnetic_order": "antiferromagnetic"}, "notes_on_the_results": {"notes": ["Within 1.5 eV of the Fermi level the density of states, per eV and atom and averaged over about 0.1 eV, is highest (1.48) at the upper end of that range. Within 1.5 eV of the Fermi level it is lowest (0.19) at −0.85 eV."]}, "run_times": {"this_property": ["Our DFT code, r²SCAN single point with density of states (8 atoms, 486 k-points, 2,816-point k-mesh for the density of states, spin-polarised): 53 s on 16 vCPUs (AMD EPYC)."]}}